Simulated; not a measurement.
{"formula": "Na2LiP3O9·4H2O", "space_group": "P-1", "property": "orbital make-up of the electronic states", "method": {"name": "r²SCAN, with Löwdin's projections of the states", "program": "our DFT code", "known_error": "In our tests on 61 crystals, our DFT code and VASP agreed within 0.05 eV on a centre and 1 point on a share nine times in ten, but another choice of orbitals often changes a share by 10 to 60% of itself, and typically moves a centre by 0.1 eV, or by 0.3 for an early metal's d and 0.7 for a metal's p."}, "notes": ["Our DFT code projects the states on free atoms' orbitals, made orthogonal by Löwdin's method, and our own script averages over energy, so counts and shares are approximate.", "A shell's centre is the mean energy of the middle 80% of its filled states, over all its element's atoms, and its marks are the means around their 10% and 90% points. Its count includes its share of the bonds, so a formally empty shell has one too.", "What a shell has below the lowest energy that is counted, as in the 2s bands of N, O and F, is left out, so its count can be short.", "Energies are from the valence-band top, and states are counted down to −12 eV. A shell may have gaps between its marks, so its centre is a mean and needn't be a level. Weight in a distant band can pull a mark far out, and the centre too.", "The shares of the highest filled and the lowest empty state are means over any states that are degenerate with them. Those within 0.3 eV can differ, since a flatter band nearby can outweigh that state.", "The remaining notes are on the crystal's structure and ground state.", "The gap in r²SCAN is typically 20 to 30% too narrow, by our tests."], "caution": "Some of these results are doubtful; see the notes after them.", "values": {"filled_shells": {"H 1s": {"electrons_per_atom": 0.4, "centre_eV": -6.1, "lower_mark_eV": -6.9, "upper_mark_eV": -3.5}, "P 3p": {"electrons_per_atom": 1.2, "centre_eV": -5.31, "lower_mark_eV": -9.5, "upper_mark_eV": -1.7}, "O 2p": {"electrons_per_atom": 5.0, "centre_eV": -2.72, "lower_mark_eV": -6.8, "upper_mark_eV": -0.5}}, "shares_within_0.3_eV_of_the_valence_band_top_percent": {"O 2p": 98, "P 3p": 1, "the rest": 1}, "shares_within_0.3_eV_of_the_conduction_band_bottom_percent": {"H 1s": 17, "O 2p": 4, "P 3p": 1, "the rest": 79}, "shares_of_the_highest_filled_state_percent": {"O 2p": 98, "P 3p": 1, "the rest": 1}, "shares_of_the_lowest_empty_state_percent": {"H 1s": 16, "O 2p": 2, "P 3p": 1, "the rest": 81}}, "structure": {"cell": {"a": 6.88, "b": 9.333, "c": 9.785, "alpha": 94.95, "beta": 104.34, "gamma": 108.15}, "sites": [["Na", "2i", 0.0643, 0.4494, 0.3457], ["Na", "2i", 0.3124, 0.839, 0.5331], ["Li", "2i", 0.1268, 0.2409, 0.1145], ["H", "2i", 0.0317, 0.9505, 0.1366], ["H", "2i", 0.0728, 0.7194, 0.2078], ["H", "2i", 0.1799, 0.0583, 0.2795], ["H", "2i", 0.2383, 0.811, 0.8393], ["H", "2i", 0.241, 0.7123, 0.9554], ["H", "2i", 0.2937, 0.7063, 0.2322], ["H", "2i", 0.4112, 0.0623, 0.1804], ["H", "2i", 0.4663, 0.0489, 0.8235], ["P", "2i", 0.2255, 0.203, 0.5304], ["P", "2i", 0.3138, 0.2757, 0.8379], ["P", "2i", 0.4248, 0.5182, 0.6782], ["O", "2i", 0.0299, 0.2221, 0.442], ["O", "2i", 0.1426, 0.0508, 0.1752], ["O", "2i", 0.1417, 0.7329, 0.8764], ["O", "2i", 0.1605, 0.2387, 0.9251], ["O", "2i", 0.1818, 0.6983, 0.2789], ["O", "2i", 0.1887, 0.1682, 0.6834], ["O", "2i", 0.2654, 0.5812, 0.5987], ["O", "2i", 0.3139, 0.0917, 0.4733], ["O", "2i", 0.3351, 0.4443, 0.8047], ["O", "2i", 0.3463, 0.3864, 0.2631], ["O", "2i", 0.4195, 0.3662, 0.5826], ["O", "2i", 0.4449, 0.9426, 0.7886], ["O", "2i", 0.4724, 0.7405, 0.1124]], "relaxed_in": "r²SCAN", "starting_structure": "a measured one from the Crystallography Open Database"}, "ground_state": {"method": "r²SCAN", "program": "our DFT code", "energy_above_hull_meV_per_atom": 26, "magnetic_order": "none"}, "notes_on_the_results": {"notes": ["The rest of the states lies in shells that aren't named, such as most elements' outer s, or in no orbital, as between the atoms. At the conduction-band bottom it is so large that the named shells are a poor description. Most metals' empty p shells aren't projected on, so their neighbours' counts and shares take in part of that weight."]}, "run_times": {"this_property": ["Our DFT code, r²SCAN single point with density of states (54 atoms, 36 k-points, 378-point k-mesh for the density of states): 2.4 min on 16 vCPUs (AMD EPYC)."]}}